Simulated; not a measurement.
{"formula": "La3Fe2", "space_group": "C2/m", "property": "relaxed structure and formation energy", "method": {"name": "r²SCAN", "program": "dft", "known_error": "On magnetic metals in our tests, it missed measured formation enthalpies by 0.08 eV per atom and volumes by 2% on average. Its competing phases and elements may have used any of our builds. Put on one zero, their energies agreed within 0.13 meV per atom in nine of ten, but about one magnetic run in fifty ended in another state."}, "notes": ["The hull is built from a list of measured and predicted phases of these elements, in the same method. Most of those were relaxed by a learned potential and then loosely by DFT, which in a few left the potential's cell as it was.", "In our tests the cohesive energies of 22 transition metals missed by 0.4 eV per atom on average, and a compound carries its elements' errors in proportion.", "The states at the Fermi level are averaged over about 0.1 eV.", "A label such as La1 counts that element's sites, in the structure's order.", "Our list of phases has no other structure of this formula, so none was compared.", "r²SCAN puts the magnetic metals Cr, Fe and Co too low in energy beside many of their compounds, so one that has been made can seem unstable, most of all where that element is among its competing phases. In our tests, the formation energies of CoSb, Co₂P, Zr₂Co, HfCo₂, FeGe, FeSi and Cr₃Si lay about 0.1 to 0.2 eV per atom above measured ones, but those of Pt's alloys with Cr or Fe (CrPt₃, FePt, FePt₃ and Fe₃Pt) lay about as far below.", "r²SCAN can give a metal moments that are too large, or that the real one lacks, and can choose the wrong order."], "values": {"formation_energy_eV_per_atom": 0.214, "energy_above_hull_meV_per_atom": 214, "cohesive_energy_eV_per_atom": 4.01, "band_gap_eV": 0.0, "states_at_fermi_level_per_eV_per_atom": 0.99, "unenhanced_sommerfeld_coefficient_mJ_per_K2_per_mol_of_atoms": 2.34, "density_g_per_cm3": 6.27, "volume_Å3_per_atom": 27.99, "magnetic_order": "antiferromagnetic", "kind_of_order_is_decided_in_this_method": true, "net_moment_μB_per_formula_unit": 0.0, "dimensions_of_bonding": 3, "is_polar": false, "nearest_neighbours_Å": {"Fe–Fe": 2.39, "La–Fe": 2.98}, "neighbours": {"La1": "3 Fe (2 at 2.98 and 1 at 3.51 Å, the nearest two 86° apart) and 9 La at 3.78 to 3.92 Å", "La2": "5 Fe (2 at 3.01, 2 at 3.14 and 1 at 3.88 Å) and 8 La at 3.78 to 3.93 Å", "La3": "7 Fe (6 at 3.05 to 3.09 and 1 at 3.72 Å) and 7 La at 3.81 to 3.93 Å", "Fe1": "2 Fe at 2.39 and 2.53 Å (117° apart) and 7 La at 3.05 to 3.51 Å", "Fe2": "1 Fe at 2.39 Å and 8 La (6 at 2.98 to 3.07 and 2 at 3.72 to 3.88 Å)"}, "lowest_mixture_of_other_formulas": [{"formula": "La", "share_of_atoms": 0.6}, {"formula": "Fe", "share_of_atoms": 0.4}], "energy_above_that_mixture_meV_per_atom": 214}, "structure": {"cell": {"a": 14.143, "b": 4.064, "c": 10.519, "beta": 112.18}, "sites": [["La", "4i", 0.1128, 0, 0.172], ["La", "4i", 0.3659, 0, 0.1284], ["La", "4i", 0.3644, 0, 0.501], ["Fe", "4i", 0.0388, 0, 0.6296], ["Fe", "4i", 0.2207, 0, 0.7334]], "relaxed_in": "r²SCAN", "before_relaxation": {"source": "a guess, made by putting other elements into a known structure and scaling its cell", "space_group": "C2/m", "cell": {"a": 13.994, "b": 3.879, "c": 10.04, "beta": 106.44}, "sites": [["La", "4i", 0.0971, 0, 0.1728], ["La", "4i", 0.356, 0, 0.1295], ["La", "4i", 0.368, 0, 0.5018], ["Fe", "4i", 0.0358, 0, 0.6432], ["Fe", "4i", 0.2423, 0, 0.7268]]}}, "notes_on_the_results": {"notes": ["DFT reaches this structure both by itself and after a learned potential has taken the relaxation's first steps. No distortion of lower symmetry was looked for, except any that an order of spins or orbitals brings, so the crystal may be unstable against one.", "The formation energy is relative to double hcp La and ferromagnetic bcc Fe."]}, "run_times": {"relaxation_and_ground_state": ["The learned potential PET-OMat, first guess at the structure, which DFT may not use (10 atoms): 12 s on 4 vCPUs (AMD EPYC).", "r²SCAN single point, 2 runs (10 atoms, 36 k-points, spin-polarised): 27 to 40 s each on 4 vCPUs (AMD EPYC).", "r²SCAN single point (10 atoms, 120 k-points, spin-polarised, light settings): 27 s on 16 vCPUs (Intel Xeon).", "r²SCAN relaxation, 4 runs (spin-polarised): from 27 s (10 atoms, 54 k-points, 2 steps) to 67 s (10 atoms, 144 k-points, 8 steps) on 16 vCPUs, summing to 3.1 min.", "r²SCAN single point (10 atoms, 120 k-points, light settings): 17 s on 4 vCPUs (Intel Xeon).", "r²SCAN single point, 27 runs (spin-polarised): from 11 s (10 atoms, 144 k-points, light settings) to 2.1 min (20 atoms, 192 k-points) on 16 vCPUs, summing to 19 min.", "r²SCAN single point with band energies (20 atoms, 192 k-points, bands at 139 k-points, spin-polarised): 4.8 min on 16 vCPUs (Intel Xeon).", "Together these used 7.4 vCPU-hours."]}}